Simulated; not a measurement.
{"series": "Ions by the loss of I from CClI2X, in the gas", "what_changes": "the ligand X", "about": "These values are gathered from the members' own records, and the series may have further members that aren't given here. A pair of members is compared in the methods that have both. The methods disagree on it if two put it in opposite orders, each by more than any stated margin, and it's otherwise too close to tell if one is within that margin. Signs are counted likewise. A percentage is null where the mean size is within the margin. Agreement between methods doesn't show that they're right.", "quantities": [{"quantity": "the threshold at 0 K of dissociative attachment, with the electron on what is lost, in eV", "methods_and_checks": ["A threshold is the least energy that an electron has to bring for the parts at rest, with no barrier or resonance calculated, and a negative one means that the step gives out energy. Single points in PySCF, in a triple-zeta basis with diffuse functions (quadruple zeta for CCSD(T)), on ωB97X-D3(BJ) structures, with a shared spin–orbit shift and, unless the value is vertical, zero-point energy. A member may never have been made. Each ion has the lowest form that any start reached. Other isomers weren't searched for, and may lie lower. Thresholds of attachment aren't checked against measurements."], "members": [{"member": "e⁻ + CHClI2 → CHClI + I⁻ (X = H)", "ωB97M-V": -1.1, "PBE0-D3(BJ)": -1.14, "r²SCAN-D4": -1.31, "B2GP-PLYP-D3(BJ)": -1.03, "CCSD(T)": -1.08}, {"member": "e⁻ + CFClI2 → CFClI + I⁻ (X = F)", "ωB97M-V": -1.14, "PBE0-D3(BJ)": -1.22, "r²SCAN-D4": -1.35, "B2GP-PLYP-D3(BJ)": -1.1, "CCSD(T)": -1.12}, {"member": "e⁻ + CClBrI2 → CClBrI + I⁻ (X = Br)", "ωB97M-V": -1.36, "PBE0-D3(BJ)": -1.44, "r²SCAN-D4": -1.61, "B2GP-PLYP-D3(BJ)": -1.26, "CCSD(T)": -1.33}], "agreement": {"margin": 0.05, "all methods": {"on_each_member's_sign": {"agree": 3, "disagree": 0}, "on_each_pair's_order": {"agree": 2, "disagree": 0, "too_close_to_tell": 1}}, "PBE0-D3(BJ) against ωB97M-V": {"on_each_member's_sign": {"agree": 3, "disagree": 0}, "on_each_pair's_order": {"agree": 2, "disagree": 0, "too_close_to_tell": 1}, "mean_difference": -0.0667, "mean_absolute_difference_as_percent_of_the_mean_size": 5.6, "mean_absolute_difference_in_changes_between_members_as_percent_of_their_mean_size": 15.4}, "r²SCAN-D4 against ωB97M-V": {"on_each_member's_sign": {"agree": 3, "disagree": 0}, "on_each_pair's_order": {"agree": 2, "disagree": 0, "too_close_to_tell": 1}, "mean_difference": -0.223, "mean_absolute_difference_as_percent_of_the_mean_size": 18.6, "mean_absolute_difference_in_changes_between_members_as_percent_of_their_mean_size": 15.4}, "B2GP-PLYP-D3(BJ) against ωB97M-V": {"on_each_member's_sign": {"agree": 3, "disagree": 0}, "on_each_pair's_order": {"agree": 2, "disagree": 0, "too_close_to_tell": 1}, "mean_difference": 0.07, "mean_absolute_difference_as_percent_of_the_mean_size": 5.8, "mean_absolute_difference_in_changes_between_members_as_percent_of_their_mean_size": 23.1}, "CCSD(T) against ωB97M-V": {"on_each_member's_sign": {"agree": 3, "disagree": 0}, "on_each_pair's_order": {"agree": 2, "disagree": 0, "too_close_to_tell": 1}, "mean_difference": 0.0233, "mean_absolute_difference_as_percent_of_the_mean_size": 1.9, "mean_absolute_difference_in_changes_between_members_as_percent_of_their_mean_size": 3.8}}}, {"quantity": "the threshold at 0 K of dissociative ionisation, in eV", "methods_and_checks": ["A threshold is the least energy that an electron has to bring for the parts at rest, with no barrier or resonance calculated, and a negative one means that the step gives out energy. Single points in PySCF, in a triple-zeta basis with diffuse functions (quadruple zeta for CCSD(T)), on ωB97X-D3(BJ) structures, with a shared spin–orbit shift and, unless the value is vertical, zero-point energy. A member may never have been made. Each ion has the lowest form that any start reached. Other isomers weren't searched for, and may lie lower. The check that follows covers only the members that are marked as within it. On 16 measured thresholds of dissociative ionisation (of halomethanes, three hydrides and three carbonyls), ωB97M-V is off by a mean of 0.25 eV (2.1%), which passes the limit of 3% that was set beforehand, as do its trends."], "members": [{"member": "e⁻ + CHClI2 → CHClI⁺ + I + 2 e⁻ (X = H)", "note": "It's within the check.", "ωB97M-V": 9.81, "PBE0-D3(BJ)": 9.87, "r²SCAN-D4": 9.74, "B2GP-PLYP-D3(BJ)": 9.82, "CCSD(T)": 9.84}, {"member": "e⁻ + CFClI2 → CFClI⁺ + I + 2 e⁻ (X = F)", "note": "It's within the check.", "ωB97M-V": 9.62, "PBE0-D3(BJ)": 9.68, "r²SCAN-D4": 9.58, "B2GP-PLYP-D3(BJ)": 9.67, "CCSD(T)": 9.7}, {"member": "e⁻ + CClBrI2 → CClBrI⁺ + I + 2 e⁻ (X = Br)", "note": "It's within the check.", "ωB97M-V": 9.3, "PBE0-D3(BJ)": 9.29, "r²SCAN-D4": 9.12, "B2GP-PLYP-D3(BJ)": 9.32, "CCSD(T)": 9.36}], "agreement": {"margin": 0.05, "all methods": {"on_each_member's_sign": {"agree": 3, "disagree": 0}, "on_each_pair's_order": {"agree": 3, "disagree": 0}}, "PBE0-D3(BJ) against ωB97M-V": {"on_each_member's_sign": {"agree": 3, "disagree": 0}, "on_each_pair's_order": {"agree": 3, "disagree": 0}, "mean_difference": 0.0367, "mean_absolute_difference_as_percent_of_the_mean_size": 0.5, "mean_absolute_difference_in_changes_between_members_as_percent_of_their_mean_size": 13.7}, "r²SCAN-D4 against ωB97M-V": {"on_each_member's_sign": {"agree": 3, "disagree": 0}, "on_each_pair's_order": {"agree": 3, "disagree": 0}, "mean_difference": -0.0967, "mean_absolute_difference_as_percent_of_the_mean_size": 1.0, "mean_absolute_difference_in_changes_between_members_as_percent_of_their_mean_size": 27.5}, "B2GP-PLYP-D3(BJ) against ωB97M-V": {"on_each_member's_sign": {"agree": 3, "disagree": 0}, "on_each_pair's_order": {"agree": 3, "disagree": 0}, "mean_difference": 0.0267, "mean_absolute_difference_as_percent_of_the_mean_size": 0.3, "mean_absolute_difference_in_changes_between_members_as_percent_of_their_mean_size": 7.8}, "CCSD(T) against ωB97M-V": {"on_each_member's_sign": {"agree": 3, "disagree": 0}, "on_each_pair's_order": {"agree": 3, "disagree": 0}, "mean_difference": 0.0567, "mean_absolute_difference_as_percent_of_the_mean_size": 0.6, "mean_absolute_difference_in_changes_between_members_as_percent_of_their_mean_size": 9.8}}}, {"quantity": "the threshold at 0 K of dissociative attachment, with the electron on what remains, in eV", "methods_and_checks": ["A threshold is the least energy that an electron has to bring for the parts at rest, with no barrier or resonance calculated, and a negative one means that the step gives out energy. Single points in PySCF, in a triple-zeta basis with diffuse functions (quadruple zeta for CCSD(T)), on ωB97X-D3(BJ) structures, with a shared spin–orbit shift and, unless the value is vertical, zero-point energy. A member may never have been made. Each ion has the lowest form that any start reached. Other isomers weren't searched for, and may lie lower. Thresholds of attachment aren't checked against measurements."], "members": [{"member": "e⁻ + CHClI2 → CHClI⁻ + I (X = H)", "ωB97M-V": 0.16, "PBE0-D3(BJ)": 0.32, "r²SCAN-D4": 0.17, "B2GP-PLYP-D3(BJ)": 0.3, "CCSD(T)": 0.17}, {"member": "e⁻ + CFClI2 → CFClI⁻ + I (X = F)", "ωB97M-V": -0.52, "PBE0-D3(BJ)": -0.39, "r²SCAN-D4": -0.6, "B2GP-PLYP-D3(BJ)": -0.4, "CCSD(T)": -0.51}, {"member": "e⁻ + CClBrI2 → CClBrI⁻ + I (X = Br)", "ωB97M-V": -0.67, "PBE0-D3(BJ)": -0.6, "r²SCAN-D4": -0.83, "B2GP-PLYP-D3(BJ)": -0.55, "CCSD(T)": -0.72}], "agreement": {"margin": 0.05, "all methods": {"on_each_member's_sign": {"agree": 3, "disagree": 0}, "on_each_pair's_order": {"agree": 3, "disagree": 0}}, "PBE0-D3(BJ) against ωB97M-V": {"on_each_member's_sign": {"agree": 3, "disagree": 0}, "on_each_pair's_order": {"agree": 3, "disagree": 0}, "mean_difference": 0.12, "mean_absolute_difference_as_percent_of_the_mean_size": 26.7, "mean_absolute_difference_in_changes_between_members_as_percent_of_their_mean_size": 10.8}, "r²SCAN-D4 against ωB97M-V": {"on_each_member's_sign": {"agree": 3, "disagree": 0}, "on_each_pair's_order": {"agree": 3, "disagree": 0}, "mean_difference": -0.0767, "mean_absolute_difference_as_percent_of_the_mean_size": 18.5, "mean_absolute_difference_in_changes_between_members_as_percent_of_their_mean_size": 20.5}, "B2GP-PLYP-D3(BJ) against ωB97M-V": {"on_each_member's_sign": {"agree": 3, "disagree": 0}, "on_each_pair's_order": {"agree": 3, "disagree": 0}, "mean_difference": 0.127, "mean_absolute_difference_as_percent_of_the_mean_size": 28.1, "mean_absolute_difference_in_changes_between_members_as_percent_of_their_mean_size": 2.4}, "CCSD(T) against ωB97M-V": {"on_each_member's_sign": {"agree": 3, "disagree": 0}, "on_each_pair's_order": {"agree": 3, "disagree": 0}, "mean_difference": -0.01, "mean_absolute_difference_as_percent_of_the_mean_size": 5.2, "mean_absolute_difference_in_changes_between_members_as_percent_of_their_mean_size": 7.2}}}]}